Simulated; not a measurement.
{"formula": "TlBaFe2Br8", "space_group": "P1", "property": "Bader charges", "method": {"name": "r²SCAN+U+rVV10 (U = 2.5 eV on Fe), with Bader's analysis of the density", "program": "our DFT code", "known_error": "In our tests on over 100 crystals, our DFT code's and VASP's mean charges of an element differed by 0.01 e in the median, and by about 0.3 e at most, in perchlorates, where our DFT code's match a calculation with all the electrons."}, "notes": ["Sites are numbered by element in the order of the structure's list, and are given only where an element's atoms differ by 0.05 e or more.", "A Bader charge is not an oxidation state: in a salt it's usually smaller, and in an alloy it also counts how the atoms share the space.", "Our own script averages the atoms' charges, and gives any maximum of the density on a bond between two like atoms of a non-metal or metalloid to those atoms.", "The values leave out spin–orbit coupling.", "The remaining notes are on the crystal's structure and ground state.", "In our tests on five chlorides and bromides, the gap in r²SCAN with a U was up to 1.5 eV too narrow.", "r²SCAN+U+rVV10 can choose the wrong magnetic order, or give one to a crystal that really has none.", "With a U, an order of the d orbitals can distort a crystal far more than it really does."], "values": {"mean_charges_e": {"Tl": 0.72, "Ba": 1.58, "Fe": 1.31, "Br": -0.61}, "charges_of_unlike_sites_e": {"Fe1": 1.42, "Fe2": 1.2, "Br1": -0.6, "Br2": -0.49, "Br3": -0.67, "Br4": -0.56, "Br5": -0.71, "Br6": -0.63, "Br7": -0.58, "Br8": -0.67}, "mean_basin_volumes_Å3": {"Tl": 31.9, "Ba": 27.3, "Fe": 13.3, "Br": 39.8}}, "structure": {"cell": {"a": 6.308, "b": 6.524, "c": 11.124, "alpha": 88.32, "beta": 88.98, "gamma": 65.44}, "sites": [["Tl", "1a", 0, 0, 0], ["Ba", "1a", 0.0183, 0.9817, 0.5325], ["Fe", "1a", 0.3099, 0.4676, 0.2713], ["Fe", "1a", 0.5535, 0.6954, 0.779], ["Br", "1a", 0.067, 0.47, 0.439], ["Br", "1a", 0.1258, 0.4583, 0.0946], ["Br", "1a", 0.1749, 0.6632, 0.7687], ["Br", "1a", 0.3457, 0.8131, 0.282], ["Br", "1a", 0.5348, 0.9398, 0.5985], ["Br", "1a", 0.5468, 0.8936, 0.9592], ["Br", "1a", 0.6862, 0.1693, 0.2823], ["Br", "1a", 0.8466, 0.3097, 0.7559]], "relaxed_in": "r²SCAN+U+rVV10 (U = 2.5 eV on Fe)", "starting_structure": "a calculated one from the Alexandria database"}, "ground_state": {"method": "r²SCAN+U+rVV10", "program": "our DFT code", "energy_above_hull_meV_per_atom": 59, "magnetic_order": "antiferromagnetic"}, "notes_on_the_results": {"notes": ["The basins leave out 3% of the cell, where the density is under 0.001 electrons per bohr³.", "The remaining notes are on the crystal's structure and ground state.", "The crystal's relaxation began in space group C2/m with 12 atoms in the primitive cell, and didn't keep that symmetry."]}, "run_times": {"this_property": ["Our DFT code, r²SCAN+U+rVV10 single point with Bader charges (24 atoms, 64 k-points, spin-polarised): 4.3 min on 16 vCPUs (Intel Xeon)."]}}